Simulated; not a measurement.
{"formula": "Ni9Ga2Sn", "space_group": "P4/mmm", "property": "orbital make-up of the electronic states", "method": {"name": "r²SCAN, with Löwdin's projections of the states", "program": "our DFT code", "known_error": "In our tests on 61 crystals, our DFT code and VASP agreed within 0.05 eV on a centre and 1 point on a share nine times in ten, but another choice of orbitals often changes a share by 10 to 60% of itself, and typically moves a centre by 0.1 eV, or by 0.3 for an early metal's d and 0.7 for a metal's p."}, "notes": ["Our DFT code projects the states on free atoms' orbitals, made orthogonal by Löwdin's method, and our own script averages over energy, so counts and shares are approximate.", "A shell's centre is the mean energy of the middle 80% of its filled states, over all its element's atoms, and its marks are the means around their 10% and 90% points. Its count includes its share of the bonds, so a formally empty shell has one too.", "Energies are from the Fermi level, and states are counted down to −12 eV, or −17 for Ga 4s, Ga 4p, Sn 5s and Sn 5p. A shell may have gaps between its marks, so its centre is a mean and needn't be a level. Weight in a distant band can pull a mark far out, and the centre too.", "Densities of states are of both spins, and are converged to about 5%, except beside narrow peaks and in dips. Those at the Fermi level are averaged over about 0.1 eV, so beside a steep edge they take in its tail.", "The rest of the states lies in shells that aren't named, such as most elements' outer s, or in no orbital, as between the atoms. Most metals' empty p shells aren't projected on, so their neighbours' counts and shares take in part of that weight.", "These states are calculated without spin–orbit coupling, which would split Sn 5p."], "caution": "The crystal's structure or ground state is in some doubt; see the notes after the results.", "structure": {"cell": {"a": 3.605, "c": 10.695}, "sites": [["Ni", "1a", 0, 0, 0], ["Ni", "2e", 0, 0.5, 0.5], ["Ni", "2g", 0, 0, 0.3382], ["Ni", "4i", 0, 0.5, 0.1778], ["Ga", "2h", 0.5, 0.5, 0.3387], ["Sn", "1c", 0.5, 0.5, 0]], "relaxed_in": "r²SCAN", "starting_structure": "a calculated one from the Alexandria database"}, "values": {"filled_shells": {"Ni 3d": {"electrons_per_atom": 8.9, "centre_eV": -1.93, "lower_mark_eV": -3.7, "upper_mark_eV": -0.7}, "Ga 4s": {"electrons_per_atom": 1.3, "centre_eV": -7.38, "lower_mark_eV": -9.7, "upper_mark_eV": -2.1}, "Ga 4p": {"electrons_per_atom": 2.5, "centre_eV": -4.32, "lower_mark_eV": -7.4, "upper_mark_eV": -1.9}, "Sn 5s": {"electrons_per_atom": 1.5, "centre_eV": -8.58, "lower_mark_eV": -10.9, "upper_mark_eV": -2.8}, "Sn 5p": {"electrons_per_atom": 2.9, "centre_eV": -4.65, "lower_mark_eV": -7.4, "upper_mark_eV": -2.1}}, "states_at_the_fermi_level_per_eV_per_atom": 0.59, "mean_states_per_eV_per_atom_in_ranges_from_the_fermi_level": {"−1.5 to 0 eV": 2.02, "−0.3 to 0 eV": 0.56, "0 to 0.3 eV": 0.58, "0 to 1.5 eV": 0.44}, "shares_at_the_fermi_level_percent": {"Ni 3d": 84, "Ga 4p": 4, "Ga 4s": 3, "Sn 5p": 2, "Sn 5s": 1, "the rest": 5}, "states_at_the_fermi_level_per_eV_per_atom_of_its_element": {"Ni 3d": 0.66, "Ga 4s": 0.094, "Ga 4p": 0.14, "Sn 5s": 0.1, "Sn 5p": 0.16}}, "ground_state": {"method": "r²SCAN", "program": "our DFT code", "energy_above_hull_meV_per_atom": 9, "magnetic_order": "ferromagnetic", "kind_of_order_is_decided_in_this_method": false}, "notes_on_the_results": {"notes": ["Within 1.5 eV of the Fermi level the density of states, per eV and atom and averaged over about 0.1 eV, is highest (3.19) at −1.30 eV. It stays above half of that from −1.73 to −0.53 eV, which reaches beyond those 1.5 eV. Within 1.5 eV of the Fermi level it is lowest (0.31) at the upper end of that range.", "The remaining notes are on the crystal's structure and ground state.", "The magnetic order is undecided, since the lowest states are too close to rank with confidence. DFT often gives a metal weak moments that the real one lacks, so this one's may not be real."]}, "run_times": {"this_property": ["Our DFT code, r²SCAN single point with density of states (12 atoms, 400 k-points, 1,944-point k-mesh for the density of states, spin-polarised): 68 s on 16 vCPUs (AMD EPYC)."]}}